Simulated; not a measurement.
{"formula": "TiPdSn", "space_group": "F-43m", "property": "Seebeck coefficient against doping and temperature", "of": {"carriers": "electrons"}, "method": {"name": "Boltzmann equation at a constant relaxation time, on HSE06's bands with spin–orbit coupling, as our own script fitted them to its levels and r²SCAN's", "program": "The DFT code and BoltzTraP2 26.3.1", "known_error": "In our tests on 16 doped crystals with gaps under 1 eV in r²SCAN, it missed 66 measured coefficients by 20 μV/K in the median, and nine in ten by under 70."}, "notes": ["BoltzTraP2 interpolated the bands from 126 k-points that symmetry leaves distinct, and misses further points near the edges by about 2 meV.", "In an intermetallic compound of a transition metal, HSE06 can make the gap far too wide.", "Each mass is that of one parabolic band with as many electrons and the same conductivity or Seebeck coefficient. Those are of the electrons alone, and count the undoped crystal's own among them.", "While one sign of carrier conducts, the coefficient depends on how the relaxation time changes with energy, and not on its length. The second set of values has scattering in proportion to the density of states, which in doped crystals missed measurements by more, nearly always falling short, and sometimes had the wrong sign.", "Doping only moves the Fermi level in the static crystal's bands, which is crude at 10²¹ per cm³. Phonon drag and polarons are left out, and whether the crystal can be so doped or so heated isn't calculated.", "The remaining notes are on the crystal's structure and ground state.", "In an intermetallic compound, boride, carbide or silicide of a transition metal, the gap in r²SCAN can be too wide as well as too narrow."], "caution": "Some of these results are doubtful; see the notes after them.", "values": {"net_doping_per_cm3": [1e+18, 1e+19, 1e+20, 1e+21], "seebeck_coefficient_microvolt_per_K": {"300 K": [-571, -373, -185, -55], "600 K": [-594, -462, -269, -104], "900 K": [-129, -373, -320, -146]}, "seebeck_coefficient_with_scattering_by_density_of_states_microvolt_per_K": {"300 K": [-523, -326, -142, -28], "600 K": [-573, -410, -217, -59], "900 K": [-259, -379, -263, -89]}, "conductivity_over_relaxation_time_1e18_per_ohm_m_s": {"300 K": [0.035, 0.35, 3.5, 31], "600 K": [0.036, 0.33, 3.3, 29], "900 K": [0.26, 0.41, 3.0, 27]}, "undoped_seebeck_coefficient_microvolt_per_K": {"600 K": -149, "900 K": -80}, "undoped_seebeck_coefficient_with_scattering_by_density_of_states_microvolt_per_K": {"600 K": -360, "900 K": -227}, "undoped_conductivity_over_relaxation_time_1e18_per_ohm_m_s": {"600 K": 0.014, "900 K": 0.26}, "undoped_carriers_of_each_sign_per_cm3": {"600 K": 2.7e+17, "900 K": 5e+18}, "fermi_level_above_the_conduction_band_bottom_eV": {"300 K": [-0.11, -0.05, 0.02, 0.18], "600 K": [-0.27, -0.15, -0.02, 0.17], "900 K": [-0.33, -0.26, -0.09, 0.14]}, "conductivity_mass_in_electron_masses": {"300 K": [0.81, 0.81, 0.81, 0.92], "600 K": [0.86, 0.86, 0.87, 0.96], "900 K": [0.93, 0.93, 0.94, 1.0]}, "seebeck_mass_in_electron_masses": {"300 K": [1.8, 1.8, 1.8, 1.9], "600 K": [1.8, 1.8, 1.8, 1.9], "900 K": [1.9, 1.9, 1.9, 2.0]}, "highest_power_factor_over_relaxation_time_1e10_W_per_m_K2_s": {"300 K": 13, "600 K": 33, "900 K": 58}, "doping_at_that_power_factor_per_cm3": {"300 K": 2e+20, "600 K": 5e+20, "900 K": 1e+21}, "seebeck_coefficient_at_that_power_factor_microvolt_per_K": {"300 K": -138, "600 K": -141, "900 K": -146}, "gap_of_these_bands_eV": 0.71}, "structure": {"cell": {"a": 6.17}, "sites": [["Ti", "4a", 0, 0, 0], ["Pd", "4c", 0.25, 0.25, 0.25], ["Sn", "4b", 0.5, 0.5, 0.5]], "relaxed_in": "r²SCAN", "starting_structure": "a calculated one from the Materials Project"}, "ground_state": {"method": "r²SCAN", "program": "dft", "energy_above_hull_meV_per_atom": 0, "magnetic_order": "none"}, "notes_on_the_results": {"notes": ["The bands are r²SCAN's, corrected by a fit to HSE06's own levels at 58 k-points. Near the edges the fit misses a point that is left out of it by about 4 meV, on average.", "The bands have a gap of 0.71 eV, against a gap of 0.53 eV in r²SCAN with spin–orbit coupling.", "Within 0.3 eV of their bottom, the conduction bands have minima at X (3 valleys). Valleys with a barrier of under 15 meV between them count as one.", "The undoped crystal's own electrons and holes change the coefficient by 10 μV/K or more up to 10¹⁸ per cm³ at 600 K and up to 10¹⁹ at 900 K, and the second set's often at heavier doping and lower temperature too. Those values hang on the gap, and on giving electrons and holes the same relaxation time.", "The undoped values hang on the gap, and the coefficient above all on the assumption that electrons and holes have the same relaxation time. At 300 K the gap is too wide for the sums to give them.", "The highest power factor is sought among the dopings of 10¹⁷ to 10²¹ per cm³ that give the coefficient the carriers' own sign, and leave the Fermi level within 0.5 eV of the gap. At 900 K it is still rising at one of those limits."]}, "run_times": {"this_property": ["r²SCAN+SOC single point with band energies, 5 runs (3 atoms, 7×7×7 k-mesh): from 5 s (bands at 12 k-points) to 23 s (bands at 26 k-points) on 4 vCPUs, summing to 61 s.", "Gaussian-process model of a hybrid's correction to the bands, 3 runs: 1 to 2 s each on 4 vCPUs (Intel Xeon), summing to 4 s.", "HSE06+SOC single point with band energies, 2 runs (3 atoms, 5×5×5 k-mesh, light settings): 28 s (bands at 20 k-points) and 35 s (bands at 28 k-points) on 16 vCPUs (AMD EPYC).", "BoltzTraP2, band interpolation and Boltzmann transport (3 atoms, 12 bands, 126 irreducible k-points): 11 s on 4 vCPUs (Intel Xeon).", "BoltzTraP2, band interpolation and search for valleys (3 atoms, 12 bands, 126 irreducible k-points): 5 s on 4 vCPUs (Intel Xeon).", "Together these used 22 vCPU-minutes."]}}